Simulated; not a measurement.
{"formula": "ZnInGeAs3", "space_group": "Cm", "property": "point defect", "of": {"defect": "Sb on Ge's site"}, "method": {"name": "HSE06 supercell at one k-point, with the atoms held where r²SCAN+rVV10 left them after a search in PBEsol, and corrected for its size", "program": "VASP 6.6.1, with our DFT code for the band gap and the permittivities, and pydefect 0.10.1 for the correction", "known_error": "Twenty donors' levels were 0.13 eV from measured ones on average, but the eight deeper than 0.1 eV were 0.3 off and the worst 1.2; those tests had no host whose gap r²SCAN closes."}, "notes": ["Charges from +1 to −1 were calculated, in a supercell of 48 atoms whose images lie 10.0 Å apart. There, at one mean-value k-point, away from Γ, VASP relaxed eleven defect structures with PBEsol, and then, with r²SCAN+rVV10, the best at each charge that the defect held. A relaxation stops, often at its first step in the second functional, once it is predicted to gain under 4 meV more in the first or 8 meV in the second, and that gain is counted. One that runs out of steps may have up to 50 meV left. The size correction (after Kumagai and Oba) uses a static permittivity of 14.4 to 15.1 by axis, from our DFT code's perturbation theory with r²SCAN. That functional gives this crystal next to no gap, so the permittivity is a rough one, from a coarse k-mesh that avoids the points of high symmetry.", "A shallow level's depth isn't the hybrid's own, since the model takes its mass and permittivity from the study in r²SCAN."], "caution": "Some of these results are doubtful; see the notes after them.", "structure": {"cell": {"a": 13.531, "b": 4.082, "c": 5.804, "beta": 115.29}, "sites": [["Zn", "2a", 0, 0, 0], ["In", "2a", 0.3321, 0, 0.3172], ["Ge", "2a", 0.662, 0, 0.6373], ["As", "2a", 0.1545, 0, 0.8793], ["As", "2a", 0.5065, 0, 0.229], ["As", "2a", 0.8328, 0, 0.5982]], "relaxed_in": "r²SCAN+rVV10", "starting_structure": "a calculated one from the Alexandria database"}, "values": {"host_band_gap_eV": 0.3, "stable_charges": [1, 0], "transition_levels": [{"charges": "+1/0", "above_valence_band_eV": 0.3, "below_conduction_band_eV": 0.0, "kind": "shallow donor"}]}, "ground_state": {"method": "r²SCAN+rVV10", "program": "our DFT code", "energy_above_hull_meV_per_atom": 26, "magnetic_order": "none"}, "notes_on_the_results": {"notes": ["VASP then ran HSE06 on two of the defect's structures and on the perfect cell, with the atoms held. Those are the states that were stable in r²SCAN or might become so, and the hybrid hasn't tested any other charge. The valence-band top is the perfect cell's highest level, moved by r²SCAN's step from its k-point to the true top, and the gap of 0.3 eV is HSE06's by our DFT code.", "As the Fermi level rises through the gap, the defect's charge goes from +1 to 0. (+1/0) is shallow: no deeper state of its electron was found, and a hydrogen-like model with a calculated band mass of 0.069 free-electron masses binds it by under 0.01 eV. No negative state was found to be stable in the gap.", "Counting from the valence-band top, the study from r²SCAN+rVV10's energies, in the same gap, has (+1/0) shallow, under 0.01 eV from the conduction-band bottom by a hydrogen-like model.", "At a charge of +1, it has 4 As at 2.57 to 2.66 Å, where Ge had 4 As at 2.40 to 2.50 Å.", "With so narrow a gap in r²SCAN the bands are far from parabolic, so the band mass is rough, and so is a shallow level's depth. Only the nearest neighbours are listed, so longer bonds may be left out.", "In r²SCAN+rVV10 the crystal's bands meet or nearly do, so its step to the valence-band top is rough.", "The remaining notes are on the crystal's structure and ground state.", "The ground state's bands, in r²SCAN+rVV10, touch or overlap only slightly, and that functional can close a real gap."]}, "run_times": {"this_property": ["Our DFT code, r²SCAN single point, 2 runs (6 atoms): 9 s (64 k-points) and 33 s (576 k-points) on 4 vCPUs.", "Our DFT code, r²SCAN single point with band energies, 2 runs (6 atoms, 320 k-points): 16 s (bands at 414 k-points) and 26 s (bands at 1,353 k-points) on 16 vCPUs (AMD EPYC).", "Our DFT code, r²SCAN single point with band energies, 2 runs (6 atoms): 9 s (135 k-points, bands at 4 k-points) and 12 s (320 k-points, bands at 15 k-points) on 4 vCPUs (AMD EPYC).", "Our DFT code, HSE06 single point with band energies, 4 runs (6 atoms, 135 k-points): from 96 s (bands at 4 k-points) to 2.7 min (bands at 6 k-points) on 16 vCPUs (AMD EPYC), summing to 9.1 min.", "Our DFT code, r²SCAN DFPT permittivity and Born charges with their ground state (6 atoms, 72 k-points): 81 s on 16 vCPUs (AMD EPYC).", "Our DFT code, r²SCAN DFPT Γ-point phonons with their ground state (6 atoms, 72 k-points): 6.0 min on 16 vCPUs (AMD EPYC).", "pydefect, finite-size charge corrections, 11 runs: 2 s each on 4 vCPUs, summing to 22 s.", "Its runs, timed or not, include those on the perfect crystal, and the semilocal search for the defect's structures."]}}